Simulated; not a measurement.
{"formula": "TiMoB2", "space_group": "Amm2", "property": "relaxed structure and formation energy", "method": {"name": "r²SCAN", "program": "dft", "known_error": "On alloys and other crystals with few anions or none in our tests, it missed measured formation enthalpies by 0.05 eV per atom and volumes by 1.5% on average. Its competing phases and elements may have used one too. Put on one zero, their energies agreed within 0.13 meV per atom in nine of ten, but about one magnetic run in fifty ended in another state."}, "notes": ["A learned potential took the relaxation's first steps, and DFT finished it. No distortion of lower symmetry was looked for, except any that an order of spins or orbitals brings, so the crystal may be unstable against one.", "The hull is built from a list of measured and predicted phases of these elements, in the same method. Most of those were relaxed by a learned potential and then loosely by DFT, which in a few left the potential's cell as it was.", "In our tests the cohesive energies of 22 transition metals missed by 0.4 eV per atom on average, and a compound carries its elements' errors in proportion.", "The states at the Fermi level are averaged over about 0.1 eV.", "A label such as B1 counts that element's sites, in the structure's order.", "The formation energy is relative to ω-Ti (lower in r²SCAN than its usual form), bcc Mo and α-rhombohedral B.", "Our list of phases has no other structure of this formula, so none was compared.", "The relaxed crystal is itself among the listed phases, one from the Materials Project."], "values": {"formation_energy_eV_per_atom": -0.862, "energy_above_hull_meV_per_atom": 0, "cohesive_energy_eV_per_atom": 6.54, "band_gap_eV": 0.0, "states_at_fermi_level_per_eV_per_atom": 0.17, "unenhanced_sommerfeld_coefficient_mJ_per_K2_per_mol_of_atoms": 0.4, "density_g_per_cm3": 6.7, "volume_Å3_per_atom": 10.25, "magnetic_order": "none", "dimensions_of_bonding": 3, "is_polar": true, "nearest_neighbours_Å": {"B–B": 1.83, "Mo–B": 2.32, "Ti–B": 2.33}, "neighbours": {"Ti": "7 B (4 at 2.33, 2 at 2.36 and 1 at 2.47 Å), 6 Mo (4 at 2.81 and 2 at 2.91 Å) and 4 Ti (2 at 3.07 and 2 at 3.17 Å)", "Mo": "7 B (4 at 2.32, 2 at 2.34 and 1 at 2.49 Å), 6 Ti (4 at 2.81 and 2 at 2.91 Å) and 4 Mo (2 at 3.07 and 2 at 3.17 Å)", "B1": "2 B at 1.83 Å (114° apart), 4 Mo at 2.32 Å and 3 Ti (2 at 2.36 and 1 at 2.47 Å)", "B2": "2 B at 1.83 Å (114° apart), 4 Ti at 2.33 Å and 3 Mo (2 at 2.34 and 1 at 2.49 Å)"}, "lowest_mixture_of_other_formulas": [{"formula": "TiMo2B2", "space_group": "P4/mbm", "share_of_atoms": 0.625, "formation_energy_eV_per_atom": -0.684, "structure_is_from": "Alexandria"}, {"formula": "TiB2", "space_group": "P6/mmm", "share_of_atoms": 0.375, "formation_energy_eV_per_atom": -1.115, "structure_is_from": "the Materials Project"}], "energy_above_that_mixture_meV_per_atom": -16}, "structure": {"cell": {"a": 3.075, "b": 3.167, "c": 8.426}, "sites": [["Ti", "2a", 0, 0, 0], ["Mo", "2b", 0.5, 0, 0.293], ["B", "2a", 0, 0, 0.7069], ["B", "2b", 0.5, 0, 0.5883]], "relaxed_in": "r²SCAN", "before_relaxation": {"source": "a calculated one from the Materials Project", "space_group": "Amm2", "cell": {"a": 3.076, "b": 3.171, "c": 8.426}, "sites": [["Ti", "2a", 0, 0, 0], ["Mo", "2b", 0.5, 0, 0.2933], ["B", "2a", 0, 0, 0.7074], ["B", "2b", 0.5, 0, 0.5886]]}}, "notes_on_the_results": {"notes": ["No lower state came from starting with parallel spins.", "Its electrons could fill whole bands, but these overlap the next by at least 1.18 eV."]}, "run_times": {"relaxation_and_ground_state": ["The learned potential PET-MAD, first guess at the structure, which DFT may not use (4 atoms): 11 s on 4 vCPUs (Intel Xeon).", "r²SCAN single point, 4 runs (4 atoms): from 5 s (200 k-points, spin-polarised) to 12 s (864 k-points, spin-polarised, light settings) on 4 vCPUs, summing to 30 s.", "r²SCAN relaxation, 2 runs (4 atoms): 11 s (864 k-points, 7 steps) and 35 s (5,400 k-points, 5 steps) on 4 vCPUs (AMD EPYC).", "r²SCAN single point with band energies (4 atoms, 1,080 k-points, bands at 775 k-points): 12 s on 4 vCPUs (AMD EPYC 9R45).", "Together these used 6.6 vCPU-minutes."]}}